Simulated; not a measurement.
{"formula": "HfZrCTe", "space_group": "P6_3mc", "property": "Bader charges", "method": {"name": "r²SCAN, with Bader's analysis of the density", "program": "our DFT code", "known_error": "In our tests on over 100 crystals, our DFT code's and VASP's mean charges of an element differed by 0.01 e in the median, and by about 0.3 e at most, in perchlorates, where our DFT code's match a calculation with all the electrons."}, "notes": ["A Bader charge is not an oxidation state: in a salt it's usually smaller, and in an alloy it also counts how the atoms share the space.", "Our own script averages the atoms' charges, and gives any maximum of the density on a bond between two like atoms of a non-metal or metalloid to those atoms.", "Electrons between the atoms, as in an electride, count as an atom's unless the density has a maximum there.", "The values leave out spin–orbit coupling."], "structure": {"cell": {"a": 3.541, "c": 13.19}, "sites": [["Hf", "2b", "1/3", "2/3", 0], ["Zr", "2b", "1/3", "2/3", 0.324], ["C", "2a", 0, 0, 0.4159], ["Te", "2b", "1/3", "2/3", 0.6605]], "relaxed_in": "r²SCAN", "starting_structure": "a calculated one from the Open Quantum Materials Database"}, "values": {"mean_charges_e": {"Hf": 1.75, "Zr": 1.66, "C": -2.25, "Te": -1.16}, "mean_basin_volumes_Å3": {"Hf": 13.3, "Zr": 13.8, "C": 15.7, "Te": 28.8}}, "ground_state": {"method": "r²SCAN", "program": "our DFT code", "energy_above_hull_meV_per_atom": 64, "magnetic_order": "none"}, "run_times": {"this_property": ["Our DFT code, r²SCAN single point with Bader charges (8 atoms, 784 k-points): 26 s on 4 vCPUs (AMD EPYC)."]}}